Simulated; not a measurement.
{"formula": "LaY2Cu2", "space_group": "P4/mbm", "property": "plasma frequency and Fermi velocity", "method": {"name": "r²SCAN", "program": "The DFT code and BoltzTraP2 26.3.1", "known_error": "In our tests on 28 metals, its plasma frequencies missed the measured ones by 13% in the median and were mostly too high, most of all in the magnets Fe and FeSn, at 1.7 and 2.6 times the measured."}, "notes": ["BoltzTraP2 interpolated the bands from 567 irreducible k-points. The sums over the Fermi surface are at 300 K, without spin–orbit coupling. The plasma frequency is Drude's, unscreened. All electrons are taken to have one mean free path λ, which isn't calculated. Correlations that make electrons heavier are left out."], "caution": "The crystal's structure or ground state is in some doubt; see the notes after the results.", "structure": {"cell": {"a": 7.888, "c": 3.921}, "sites": [["La", "2a", 0, 0, 0], ["Y", "4h", 0.1614, 0.6614, 0.5], ["Cu", "4g", 0.3831, 0.8831, 0]], "relaxed_in": "r²SCAN", "starting_structure": "a calculated one from the Alexandria database"}, "values": {"plasma_frequency_eV": 3.43, "rms_fermi_velocity_1e5_m_per_s": 2.94, "resistivity_times_mean_free_path_1e-16_ohm_m2": 13.3, "lowest_plasma_frequency_eV": 3.38, "highest_plasma_frequency_eV": 3.53, "resistivity_times_mean_free_path_along_best_axis_1e-16_ohm_m2": 13.0, "resistivity_times_mean_free_path_along_worst_axis_1e-16_ohm_m2": 13.5}, "ground_state": {"method": "r²SCAN", "program": "dft", "energy_above_hull_meV_per_atom": 97, "magnetic_order": "none"}, "notes_on_the_results": {"notes": ["The plasma frequency is 3.38 eV in the ab plane and 3.53 along c, with a root mean square of 3.43. On their own k-mesh, these sums have 1.27 states per eV and atom at the Fermi level.", "The resistivity times λ is 13.5 × 10⁻¹⁶ Ω m² in the ab plane and 13.0 along c, with a harmonic mean of 13.3.", "The remaining notes are on the crystal's structure and ground state.", "Started from a learned potential's guess instead, DFT relaxes the crystal into another form, with space group P4/mbm and 24.50 Å³ per atom, which is 30 meV per atom lower, and which the energy above the hull doesn't count."]}, "run_times": {"this_property": ["r²SCAN single point with band energies (10 atoms, 180 k-points, bands at 42 k-points): 17 s on 4 vCPUs (AMD EPYC).", "r²SCAN single point with band energies, 6 runs (10 atoms, 180 k-points): from 7 s (bands at 96 k-points) to 21 s (bands at 320 k-points) on 16 vCPUs (AMD EPYC), summing to 99 s.", "BoltzTraP2, band interpolation and Boltzmann transport, 4 runs (10 atoms): from 4 s (9 bands, 42 irreducible k-points) to 6 s (10 bands, 567 irreducible k-points) on 4 vCPUs (AMD EPYC), summing to 18 s.", "Together these used 29 vCPU-minutes."]}}